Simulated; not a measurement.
{"formula": "SrB2S4", "space_group": "P2_1/c", "property": "doping limits", "method": {"name": "r²SCAN supercells of the charged native defects, at one k-point, corrected for their size, and set against HSE06's band edges", "program": "VASP 6.6.1, with our DFT code for the band edges and the permittivity, and pydefect 0.10.1 for the correction", "known_error": "Where two crystals' limits differed by 0.75 eV or more, the one with the lower value had reached the higher measured carrier density in 26 of 26 p-type pairs, mostly against three oxides, and 36 of 47 n-type ones, and in wide gaps the limits can be too hopeful by 0.7 eV or more."}, "notes": ["The limits are from vacancies of Sr, B and S; interstitial Sr, B and S; the antisites S on Sr, S on B, Sr on S and B on S. Of the sites of S, only three were calculated. Net charges are in brackets, with any spin. With its electrons paired, each is taken at its usual charges, or, if it has none, at growing charges of both signs, up to one that is too great for it, and beyond 4 only as far as its ions' full charges lead. Unpaired electrons are tried where one of those states has a level for them. A listed state needn't be the defect's stable one anywhere in the gap, and at a high charge may include carriers that the host traps beside it. The supercell has 84 atoms, and its images lie 10.3 Å apart. There, at one mean-value k-point, away from Γ, VASP relaxed 105 defect structures with PBEsol, and then, with r²SCAN, each defect's best at each charge that it held. A relaxation stops, often at its first step in the second functional, once it is predicted to gain under 4 meV more in the first or 8 meV in the second, and that gain is counted. One that runs out of steps may have up to 50 meV left. The size correction (after Kumagai and Oba) uses a static permittivity of 8.4 to 10.9 by axis.", "A limit is the Fermi level at which the first of these native defects costs nothing, and says nothing of whether a dopant dissolves or is shallow.", "The remaining notes are on the crystal's structure and ground state.", "The gap in r²SCAN is typically 20 to 30% too narrow, by our tests."], "structure": {"cell": {"a": 6.512, "b": 14.204, "c": 6.12, "beta": 109.98}, "sites": [["Sr", "4e", 0.1889, 0.1032, 0.3043], ["B", "4e", 0.2709, 0.7278, 0.8202], ["B", "4e", 0.4657, 0.5839, 0.5689], ["S", "4e", 0.0857, 0.7389, 0.0062], ["S", "4e", 0.2673, 0.0075, 0.8563], ["S", "4e", 0.3708, 0.5998, 0.8301], ["S", "4e", 0.4724, 0.1957, 0.0609]], "relaxed_in": "r²SCAN", "starting_structure": "a measured one from the Crystallography Open Database"}, "values": {"host_band_gap_eV": 3.83, "p_type_limit_above_valence_band_eV": 0.14, "n_type_limit_below_conduction_band_eV": 1.64, "growth_for_these_limits": "the best for each doping"}, "ground_state": {"method": "r²SCAN", "program": "our DFT code", "energy_above_hull_meV_per_atom": 0, "magnetic_order": "none"}, "notes_on_the_results": {"notes": ["Aligned by the mean electrostatic potential, HSE06's valence-band top lies 0.42 eV below r²SCAN's, and its conduction-band bottom 0.27 eV above r²SCAN's, whose gap is 3.13 eV with the supercell's settings. The chemical potentials are bounded by the crystal's competing phases, calculated in our DFT code with r²SCAN at 0 K. Any lower form of its own formula is ignored.", "p-type limit: 0.14 eV, counted from the valence-band top into the gap. With the Fermi level there, the S vacancy (2+) costs nothing. This is in the growth that favours p-type doping most, with chemical potentials, counted from the elements at 0 K, of −4.96 eV for Sr, −1.24 eV for B and −0.07 eV for S, in equilibrium with solid Sr₃B₂S₆ from the Materials Project and solid BS₂.", "In that growth, with the Fermi level at the valence-band top, the formation energies, in the order in which the donors would pin it, are −0.28 eV for the S vacancy (2+), 0.34 eV for interstitial B (3+), 1.07 eV for S on B (3+), 2.20 eV for Sr on S (4+), 1.38 eV for S on B (2+, spin 1/2), 1.63 eV for interstitial B (2+, spin 1/2), 2.53 eV for B on S (3+), 2.93 eV for Sr on S (3+, spin 1/2), 2.18 eV for interstitial Sr (2+), 2.44 eV for S on Sr (2+), 2.81 eV for B on S (2+, spin 1/2), 1.58 eV for S on B (+), 3.24 eV for Sr on S (2+), 1.70 eV for the S vacancy (+, spin 1/2), 1.97 eV for S on Sr (+, spin 1/2), 2.81 eV for B on S (+), 4.70 eV for interstitial Sr (+, spin 1/2) and 5.53 eV for Sr on S (+, spin 1/2). Where a defect costs more at a greater charge, by these energies it never takes that charge with the Fermi level in the gap. Around the S vacancy (2+), its 2 nearest B (at first 1.92 Å away) move about 0.55 Å outwards.", "n-type limit: 1.64 eV, counted from the conduction-band bottom into the gap. With the Fermi level there, the Sr vacancy (2−) costs nothing. This is in the growth that favours n-type doping most, with chemical potentials, counted from the elements at 0 K, of −4.29 eV for Sr, −0.24 eV for B and −0.73 eV for S, in equilibrium with solid Sr₃B₂S₆ from the Materials Project and solid B₆S from our own calculations. The limit depends on how stable solid B₆S really is, for which only a predicted structure was used.", "In that growth, with the Fermi level at the conduction-band bottom, the formation energies, in the order in which the acceptors would pin it, are −3.28 eV for the Sr vacancy (2−), −3.56 eV for the B vacancy (3−), −1.93 eV for the B vacancy (2−, spin 1/2), −1.00 eV for S on Sr (2−), −1.26 eV for S on Sr (3−, spin 1/2), −0.39 eV for the Sr vacancy (−, spin 1/2), −1.25 eV for S on Sr (4−), −0.54 eV for the S vacancy (2−), −0.23 eV for interstitial S (2−), 1.05 eV for B on S (3−), 0.96 eV for B on S (2−, spin 1/2), 0.61 eV for the S vacancy (−, spin 1/2), 1.05 eV for S on Sr (−, spin 1/2), 1.41 eV for interstitial S (−, spin 1/2), 1.80 eV for B on S (−), 7.77 eV for Sr on S (2−) and 7.55 eV for Sr on S (−, spin 1/2). Where a defect costs more at a greater charge, by these energies it never takes that charge with the Fermi level in the gap. Around the Sr vacancy (2−), its 9 nearest S (at first 2.97 to 3.51 Å away) move by up to 0.1 Å outwards and 0.2 Å inwards.", "HSE06 often falls short in a gap this wide. DD-RSH-CAM, a hybrid whose exact exchange follows the crystal's screening in r²SCAN, puts the band edges 4.5 eV apart, by our DFT code and without spin–orbit coupling. With its edges in place of HSE06's, the same defects would give a p-type limit of 0.48 eV and an n-type limit of 1.96 eV. In our tests on four oxides and nitrides, published n-type limits lay within about 0.2 eV of DD-RSH-CAM's, and three p-type ones between the two hybrids'.", "S on Sr (4+), S on Sr (3+), B on S (5+) and B on S (4+) are left out, since each doesn't hold that charge here, and takes electrons from the valence band or from distant atoms. Sr on S (4−) and Sr on S (3−) are left out, since each doesn't hold that charge here, and gives electrons to the conduction band or to distant atoms. Whether a defect holds a charge was tested only in PBEsol or r²SCAN, so a state that is left out might be held with the Fermi level between r²SCAN's band edge and HSE06's. The p-type limit lies beyond r²SCAN's own band edge, so such a state could pin the Fermi level sooner. A hole or an electron in a wide orbital that is made of a band's own states is taken to move with that band's edge from r²SCAN to HSE06. The formation energies above include that change, which is 0.84 eV for S on Sr (2+) and 0.42 eV for S on Sr (+, spin 1/2)."]}, "run_times": {"this_property": ["Our DFT code, r²SCAN single point (28 atoms, 20 k-points): 17 s on 4 vCPUs (AMD EPYC).", "Our DFT code, HSE06 single point with band energies (28 atoms, 12 k-points, bands at 1 k-point): 1.8 min on 16 vCPUs (AMD EPYC).", "Our DFT code, r²SCAN single point with band energies (28 atoms, 40 k-points, bands at 4 k-points): 12 s on 16 vCPUs (AMD EPYC).", "Our DFT code, r²SCAN DFPT Γ-point phonons, permittivity and Born charges with their ground state (28 atoms, 20 k-points, 80-point k-mesh for the density and further k-points of its own for the field's response): 2.5 min on 16 vCPUs (AMD EPYC).", "pydefect, finite-size charge corrections, 140 runs: 2 to 5 s each on 4 vCPUs, summing to 5.8 min.", "Our DFT code, r²SCAN DFPT permittivity and Born charges with their ground state (28 atoms, 20 k-points, 80-point k-mesh for the density and further k-points of its own for the field's response): 1.7 min on 16 vCPUs (AMD EPYC).", "Our DFT code, RPA@r²SCAN dielectric matrix at one q-point with its ground state (28 atoms, 3 k-points, 2,219 empty bands, 100 eV screening cutoff): 81 s on 16 vCPUs (AMD EPYC).", "Our DFT code, DD-RSH-CAM single point (28 atoms, 12 k-points): 77 s on 16 vCPUs (Intel Xeon 6975P-C).", "Our DFT code, DD-RSH-CAM's screened stand-in single point with band energies (28 atoms, 12 k-points, bands at 1 k-point): 2.4 min on 16 vCPUs (AMD EPYC).", "Its runs, timed or not, include those on the perfect crystal, and any on an element, but not those behind its hull of competing phases."]}}